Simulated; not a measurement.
{"reaction": "MnCl2 → MnCl + Cl", "what": "Loss of Cl from manganese dichloride as a radical, in the gas", "about": "Each species is calculated as one uncharged molecule in vacuum, in its lowest form found, whatever its form in a real solid, liquid or vapour. Molecules are chosen to fill series, and some have never been made.", "series": ["Loss of Cl from MCl2 as a radical, in the gas", "Loss of X from MnX2 as a radical, in the gas", "Loss of Cl from MnClₙ as a radical, in the gas"], "method": {"program": "The DFT code, in Gaussian basis sets, with all electrons and scalar relativity (X2C).", "structures": "Shapes, conformers and spins were searched with the learned potential OrbMol-v2. The lowest few of each spin were then relaxed in PBE0-D3(BJ), which also gave the harmonic vibrations. That used x2c-TZVPPall on C and H, and the energies' basis on other atoms.", "energies": "Single points on those structures, each with a search for lower electronic states, in x2c-TZVPPall (quadruple zeta from K on) with added diffuse functions, and with no counterpoise correction. Open shells are unrestricted, and so is a singlet where that lowers it. Each species has the spin that is lowest in ωB97M-V, which is the main method. ωB97M(2) is a double hybrid. Its second-order term can fail badly for a partly filled d shell, above all in the first row.", "CCSD(T)": "On restricted Hartree–Fock orbitals, in x2c-TZVPPall, plus MP2's change on going to x2c-QZVPPall with added diffuse functions. Hf to Hg instead have cc-pwCVTZ-PP and cc-pwCVQZ-PP, with core potentials. The valence is correlated, with any shells just under it, and the rest is frozen. It isn't extrapolated to a complete basis.", "thermal_terms": "An ideal gas at 1 bar, of rigid rotors with PBE0-D3(BJ)'s unscaled harmonic vibrations. The entropy of modes under about 100 cm⁻¹ is damped by Grimme's formula. Only one conformer counts, so entropies and free energies of floppy molecules are rough. All the methods share these terms, and the spin–orbit shift.", "charges_and_bond_orders": "Intrinsic charges and spin populations come from the DFT code's own form of intrinsic atomic orbitals, and bond orders are Wiberg–Mayer indices in similar orbitals.", "spin_orbit_coupling": "Only degenerate radicals' first-order lowering is counted, from their PBE0 orbitals, or for a free atom from the DFT code's built-in PBE atom."}, "check_against_measurements": "On 30 measured transition metals' bond enthalpies (nearly all to F, Cl or methyl, and none of them to Zr or Hf), ωB97M-V is off by a mean of 18 kJ/mol (4.8%), and passes the marks that were set beforehand. Its changes between like molecules are 23% off, and 47 of the 49 clear ones have the right sign. The other methods' mean errors are PBE0-D3(BJ) 3.7%, r²SCAN-D4 6.2%, ωB97M(2) 5.3%, CCSD(T) 3.8% on 25. CCSD(T)'s leaves out 1 case with a free Cu atom or opposed spins, withheld by a rule made after this check showed that such values can be far off.", "check_of_the_search": "Of 139 random reactions that were searched again, with 2.5 times the effort and other random starts, 0 of 263 species and 2 of 32 saddles came out over 4 kJ/mol lower. The largest fall in a barrier was 41 kJ/mol (13%). The reaction enthalpies moved by a mean of 0.1 kJ/mol (0.04%). That leaves out 1 whose repeat hadn't ended.", "products_less_reactants": {"enthalpy_at_298_K_kJ_per_mol": {"ωB97M-V": 447.6, "PBE0-D3(BJ)": 436.4, "r²SCAN-D4": 439.6, "ωB97M(2)": 434.2, "CCSD(T)": 432.7}, "agreement": "The 5 values agree on its sign. They span 15 kJ/mol, or 3% of ωB97M-V's.", "its_parts_kJ_per_mol": {"ωB97M-V electronic energy": 453.4, "spin–orbit shift": -3.7, "PBE0-D3(BJ) zero-point energy": -3.6, "heating to 298 K": 1.5}, "PBE0-D3(BJ)_entropy_at_298_K_J_per_mol_K": 127, "ωB97M-V_Gibbs_energy_at_1_bar_kJ_per_mol": {"298 K": 410, "500 K": 382, "700 K": 355}, "D3(BJ)_dispersion's_part_of_PBE0's_value_kJ_per_mol": 3.3}, "the_broken_bond_in_PBE0-D3(BJ)": {"ligand": "Cl", "distances_Å": {"Mn–Cl": 2.174}, "bond_order": 0.61, "relaxed_force_constant_N_per_m": 227, "ligand's_intrinsic_charge_e": -0.64, "ligand's_Bader_charge_e": -0.67, "electronic_energy_to_part_the_unrelaxed_fragments_kJ_per_mol": 443, "their_relaxation_afterwards_kJ_per_mol": {"the rest": -2, "the ligand": 0}}, "ceilings_on_the_rate": {"method": "A rough ceiling, as no path was searched: the equilibrium constant, times the rate at which the two products would rejoin if every collision of hard spheres 5 Å across did so, and at most kT/h. A barrier to rejoining, a change of spin or the need to line up makes the real rate lower, perhaps by powers of ten. It's the forward rate alone, in the high-pressure limit, so a small molecule at a reactor's pressure can be far slower, and a surface far faster. The rates aren't checked against measurements, and an error of 10 kJ/mol changes one 8-fold at 300 °C. The methods share their entropies, whose error can be tenfold too, and isn't in the spread.", "200 °C": {"log10_of_the_rate_per_s": {"ωB97M-V": -32.7, "PBE0-D3(BJ)": -31.5, "r²SCAN-D4": -31.9, "ωB97M(2)": -31.3, "CCSD(T)": -31.1}, "spread_across_methods_in_powers_of_ten": 1.6, "in_ωB97M-V": {"set_by": "the products' parting", "ΔH_kJ_per_mol": 447, "log10_of_the_prefactor_of_exp(−ΔH/RT)_per_s": 16.6}}, "300 °C": {"log10_of_the_rate_per_s": {"ωB97M-V": -24.1, "PBE0-D3(BJ)": -23.1, "r²SCAN-D4": -23.4, "ωB97M(2)": -22.9, "CCSD(T)": -22.8}, "spread_across_methods_in_powers_of_ten": 1.4, "in_ωB97M-V": {"set_by": "the products' parting", "ΔH_kJ_per_mol": 447, "log10_of_the_prefactor_of_exp(−ΔH/RT)_per_s": 16.7}}, "400 °C": {"log10_of_the_rate_per_s": {"ωB97M-V": -18.0, "PBE0-D3(BJ)": -17.2, "r²SCAN-D4": -17.4, "ωB97M(2)": -17.0, "CCSD(T)": -16.9}, "spread_across_methods_in_powers_of_ten": 1.2, "in_ωB97M-V": {"set_by": "the products' parting", "ΔH_kJ_per_mol": 447, "log10_of_the_prefactor_of_exp(−ΔH/RT)_per_s": 16.7}}}, "species": [{"species": "MnCl2", "name": "manganese dichloride", "formula": "Cl2Mn", "spin": "sextet", "⟨S²⟩_in_ωB97M-V": 8.759, "spins_tried": ["doublet", "quartet", "sextet"], "starts_relaxed": {"by the learned potential": 22, "by DFT, until clearly higher": 10}, "in_PBE0-D3(BJ)": {"bonds_to_the_centre": [{"ligand": "Cl", "count": 2, "distances_Å": {"Mn–Cl": 2.174}, "bond_order": 0.61, "relaxed_force_constant_N_per_m": 227, "ligand's_intrinsic_charge_e": -0.64}], "angles_degrees": {"Cl–Mn–Cl": [180]}, "centre's_charge_e": {"intrinsic": 1.27, "Bader": 1.34}, "centre's_intrinsic_spin_population": 4.88, "dipole_moment_D": 0.0, "highest_filled_level_eV": -8.53, "orbital_gap_eV": 5.59, "zero_point_energy_kJ_per_mol": 5.9, "entropy_at_298_K_J_per_mol_K": 292, "strongest_harmonic_infrared_bands_[cm⁻¹,km/mol]": [[489, 149]], "atoms_Å": "Mn 0.000 0.000 0.000; Cl 2.034 -0.185 0.746; Cl -2.034 0.185 -0.746"}}, {"species": "MnCl", "name": "manganese monochloride", "formula": "ClMn", "spin": "septet", "⟨S²⟩_in_ωB97M-V": 12.002, "spins_tried": ["singlet", "triplet", "quintet", "septet"], "electronic_energies_of_other_low_spins_over_this_one_kJ_per_mol": {"broken-symmetry quintet (a mixture of spins, with ⟨S²⟩ = 6.75 in ωB97M-V)": {"ωB97M-V": 21.3, "PBE0-D3(BJ)": 63.2, "r²SCAN-D4": 77.6, "ωB97M(2)": 51.6}}, "starts_relaxed": {"by the learned potential": 32, "by DFT, until clearly higher": 4}, "in_PBE0-D3(BJ)": {"bonds_to_the_centre": [{"ligand": "Cl", "count": 1, "distances_Å": {"Mn–Cl": 2.233}, "bond_order": 0.53, "relaxed_force_constant_N_per_m": 183, "ligand's_intrinsic_charge_e": -0.77}], "centre's_charge_e": {"intrinsic": 0.77, "Bader": 0.71}, "centre's_intrinsic_spin_population": 5.77, "dipole_moment_D": 2.85, "highest_filled_level_eV": -5.83, "orbital_gap_eV": 3.35, "zero_point_energy_kJ_per_mol": 2.3, "entropy_at_298_K_J_per_mol_K": 254, "strongest_harmonic_infrared_bands_[cm⁻¹,km/mol]": [[379, 80]], "atoms_Å": "Mn 0.000 0.000 0.000; Cl -0.020 0.654 2.135"}}, {"species": "Cl", "name": "chlorine atom", "formula": "Cl", "smiles": "[Cl]", "spin": "doublet", "⟨S²⟩_in_ωB97M-V": 0.752}], "run_times": ["search over shapes, conformers and spins, with the learned potential OrbMol-v2, 2 runs (2 to 3 atoms): 12 s each on 4 vCPUs (AMD EPYC).", "PBE0-D3(BJ) relaxations and vibrations, in the DFT code, 3 runs (1 to 3 atoms): 5 to 515 s each on 4 vCPUs (AMD EPYC, Intel Xeon).", "single points in four functionals, with PBE0's charges and bond orders, in the DFT code, 4 runs (1 to 3 atoms): 7 to 22 s each on 4 vCPUs (AMD EPYC, Intel Xeon).", "CCSD(T) in a triple-zeta basis, and MP2 in a quadruple-zeta one, in the DFT code, 3 runs (1 to 3 atoms): 4 to 15 s each on 4 vCPUs (AMD EPYC).", "PBE0-D3(BJ) single points of the two unrelaxed fragments, in the DFT code (2 atoms): 3 s on 4 vCPUs (AMD EPYC)."]}